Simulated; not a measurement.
{"material": "amorphous HfSiO₄", "defect": "S in place of Hf", "method": "These results are calculated by density functional theory, in the hybrid HSE06 unless a key names another functional. The film is modelled by 6 periodic cells, with no surface, which were chosen from 8 for a low energy, a wide gap and few dangling bonds. First the learned potential PET-MAD-S 1.6 quenched them from the melt at about 70 K/ps, with springs to keep hot anions from pairing. r²SCAN then aged each by keeping whichever of over 100 local disturbances lowered it, and r²SCAN+rVV10 relaxed it to zero stress. Plain r²SCAN then relaxed its atoms once more. Each site is a random Hf atom of a cell. The film only relaxes about the defect, and isn't melted or annealed with it, so an impurity that was there during growth may be bonded otherwise. Our plane-wave PAW DFT code relaxed each charge at fixed volume and spin, first in r²SCAN (500 eV) from distorted starts and from the neighbouring charges' structures, and then in HSE06 (450 eV) from the best of those, at Γ. Spin–orbit coupling and zero-point motion are left out. Charged cells have Kumagai and Oba's correction, and vertical levels that of Gake et al., both in our own code, with the film's dielectric constants from perturbation theory in r²SCAN, at Γ in one to three of its cells.", "known_error": "In our tests, mostly on vacancies, H and main-group guests in oxides and nitrides, a site's thermodynamic level in HSE06 moved by 0.05 eV in VASP at the same structures (root mean square), by 0.2 in a cell four times as large, and by 0.2 with 60% more starts, which moved a mean of six sites by 0.1. Most hardly moved, and a few by 1 eV or more. Those starts moved HSE06's vertical levels by 0.4 eV, and formation energies in both HSE06 and r²SCAN by 0.2, apart from two sites in Si₃N₄. Where we compared them, HSE06's gaps of such cells lay from about 1.5 eV under measured ones (SiO₂ and AlN) to about 1 over (Nb₂O₅), so whether a level near an edge is in a real film's gap isn't settled.", "check_against_measurements": "In HSE06, eleven vertical levels in amorphous oxides were 0.9 eV from measured absorption, photoemission and detrapping energies (root mean square), which misses our bar of 0.6, though an absorption also has the attraction that these leave out. The error in a change was 1.2 eV, against 2.1 for predicting none. HSE06's thermodynamic levels in two silicate glasses failed against redox potentials in melts: under 80% of pairs were in order, and changes were worse than predicting none. A melt compensates each charge and these cells don't, and the errors follow the defect's charge, by about 1 eV for each unit.", "definitions": "A level is the Fermi level at which two relaxed charges are equal in energy, whatever barrier lies between them. A vertical level keeps the atoms of its first charge, and has no attraction between electron and hole. Each method's edges are its own highest filled and lowest empty levels of the same cell with nothing added. They can be tail states, and they and the film's own traps can lie on the miscoordinated atoms that a fast quench leaves. U is the level at which a charge gains an electron less that at which it loses one. It is given only at sites where every carrier is on or beside the defect, and the spin on the S changes in both steps with no bond between anions made or broken, so its mean needn't be the difference of the mean levels. A carrier counts as spread if under about half of it lies in a sphere of 15 atoms' volume. So small a cell can't hold a shallow, hydrogen-like state. A state with no unpaired electron is spin-restricted. Each method has its own state of each charge, which is the lowest that it found, except that one with a spread carrier has to be 0.7 eV lower to count, and one with a carrier trapped elsewhere 0.5 eV. Charges that weren't tried can be lower, as the film itself can trap further carriers. A bond is any contact within 0.45 Å of the covalent radii's sum that no third atom bridges at over 80°. Formation energies have the Fermi level at the method's own valence edge, and exchange atoms with orthorhombic S₈ and hcp Hf. They leave out what the glass itself gained, where undoing the defect shows a gain. If the S held all the change, its formal valence would be the charge plus 4.", "charges_tried": ["+2", "+1", "0", "−1"], "sites": 6, "levels": [{"charges": "+2/+1", "above_valence_edge_in_hse06_ev": {"mean": 3.33, "standard_deviation": 1.42, "sites": 6}, "below_conduction_edge_in_hse06_ev": {"mean": 2.61, "standard_deviation": 1.43, "sites": 6}, "above_valence_edge_by_site_in_hse06_ev": [3.21, 0.68, 4.82, 4.14, 3.6, 3.55], "above_valence_edge_where_all_carriers_are_on_or_beside_the_defect_in_hse06_ev": {"mean": 3.86, "standard_deviation": 0.63, "sites": 5}, "above_valence_edge_in_r2scan_ev": {"mean": 2.29, "standard_deviation": 1.38, "sites": 6}, "notes_on_hse06": ["At 1 of the 6 sites a carrier lies mainly on the film's atoms beyond the defect's first neighbours at charge +1, in a trap that the film has anyway or that the defect made.", "At 1 of the 6 sites the spin changes on the atoms beside the S, and hardly on the S itself."]}, {"charges": "+1/0", "above_valence_edge_in_hse06_ev": {"mean": 1.09, "standard_deviation": 0.23, "sites": 6}, "below_conduction_edge_in_hse06_ev": {"mean": 4.85, "standard_deviation": 0.21, "sites": 6}, "above_valence_edge_by_site_in_hse06_ev": [1.16, 1.0, 1.19, 1.26, 1.26, 0.66], "above_valence_edge_where_all_carriers_are_on_or_beside_the_defect_in_hse06_ev": {"mean": 1.11, "standard_deviation": 0.25, "sites": 5}, "above_valence_edge_in_r2scan_ev": {"mean": 0.36, "standard_deviation": 0.25, "sites": 6}, "notes_on_hse06": ["At 1 of the 6 sites a carrier lies mainly on the film's atoms beyond the defect's first neighbours at charge +1, in a trap that the film has anyway or that the defect made.", "At 1 of the 6 sites the spin changes on the atoms beside the S, and hardly on the S itself."]}, {"charges": "0/−1", "above_valence_edge_in_hse06_ev": {"mean": 4.13, "standard_deviation": 0.45, "sites": 6}, "below_conduction_edge_in_hse06_ev": {"mean": 1.81, "standard_deviation": 0.5, "sites": 6}, "above_valence_edge_by_site_in_hse06_ev": [4.34, 3.35, 4.4, 3.95, 4.07, 4.65], "above_valence_edge_in_r2scan_ev": {"mean": 3.19, "standard_deviation": 0.42, "sites": 6}}, {"charges": "+2/0", "above_valence_edge_in_hse06_ev": {"mean": 2.21, "standard_deviation": 0.75, "sites": 6}, "below_conduction_edge_in_hse06_ev": {"mean": 3.73, "standard_deviation": 0.76, "sites": 6}, "above_valence_edge_by_site_in_hse06_ev": [2.18, 0.84, 3.01, 2.7, 2.43, 2.1], "above_valence_edge_in_r2scan_ev": {"mean": 1.32, "standard_deviation": 0.74, "sites": 6}}], "vertical_levels": [{"from_charge": "+1", "to_charge": "+2", "above_valence_edge_in_hse06_ev": {"mean": -0.43, "standard_deviation": 0.14, "sites": 5}, "below_conduction_edge_in_hse06_ev": {"mean": 6.36, "standard_deviation": 0.16, "sites": 5}, "above_valence_edge_by_site_in_hse06_ev": [-0.36, null, -0.48, -0.23, -0.6, -0.5], "notes_on_hse06": ["At 5 of the 6 sites it lies within the valence band.", "At 1 of the 6 sites there is no value, as a carrier lay away from the defect, the orbital nearest the gap wasn't the defect's, the changed state wasn't found on it, or a calculation failed. The mean leaves such sites out."]}, {"from_charge": "+1", "to_charge": "0", "above_valence_edge_in_hse06_ev": {"mean": 3.57, "standard_deviation": 0.14, "sites": 5}, "below_conduction_edge_in_hse06_ev": {"mean": 2.36, "standard_deviation": 0.11, "sites": 5}, "above_valence_edge_by_site_in_hse06_ev": [3.51, null, 3.74, 3.68, 3.37, 3.53], "notes_on_hse06": ["At 1 of the 6 sites there is no value, as a carrier lay away from the defect, the orbital nearest the gap wasn't the defect's, the changed state wasn't found on it, or a calculation failed. The mean leaves such sites out."]}, {"from_charge": "0", "to_charge": "+1", "above_valence_edge_in_hse06_ev": {"mean": -0.18, "sites": 1}, "below_conduction_edge_in_hse06_ev": {"mean": 6.1, "sites": 1}, "above_valence_edge_by_site_in_hse06_ev": [null, null, null, null, -0.18, null], "notes_on_hse06": ["At 5 of the 6 sites there is no value, as a carrier lay away from the defect, the orbital nearest the gap wasn't the defect's, the changed state wasn't found on it, or a calculation failed. The mean leaves such sites out.", "At 1 of the 6 sites it lies within the valence band."]}, {"from_charge": "−1", "to_charge": "0", "above_valence_edge_in_hse06_ev": {"mean": 0.93, "standard_deviation": 0.54, "sites": 6}, "below_conduction_edge_in_hse06_ev": {"mean": 5.01, "standard_deviation": 0.55, "sites": 6}, "above_valence_edge_by_site_in_hse06_ev": [1.51, 1.66, 0.46, 0.42, 0.62, 0.9]}], "u_by_charge_in_hse06_ev": {"+1": {"mean": -2.54, "standard_deviation": 0.41, "sites": 4}, "0": {"mean": 3.17, "standard_deviation": 0.58, "sites": 4}}, "states_in_hse06": [{"charge": "+2", "sites_where_it_is_the_lowest_of_the_charges_tried_somewhere_in_the_gap": 6, "sites_by_unpaired_electrons": {"0": 6}, "bonds_of_the_added_S": {"O": {"mean_number": 4.0, "mean_length_angstrom": 1.48}}, "formation_energy_in_r2scan_ev": {"mean": 6.06, "standard_deviation": 1.4, "sites": 6}}, {"charge": "+1", "sites_by_where_its_carriers_lie": {"on or beside the defect": 5, "some trapped elsewhere in the film": 1}, "sites_where_it_is_the_lowest_of_the_charges_tried_somewhere_in_the_gap": 1, "sites_by_unpaired_electrons": {"1": 6}, "sites_by_element_with_most_spin": {"S": 3, "O": 3}, "the_guests_spin_and_bonds_are_of": "the 5 of these sites with no carrier elsewhere", "spin_on_the_added_S_where_the_state_has_unpaired_electrons": {"mean": 0.29, "standard_deviation": 0.16, "sites": 5}, "bonds_of_the_added_S": {"O": {"mean_number": 3.4, "mean_length_angstrom": 1.57}}, "formation_energy_in_r2scan_ev": {"mean": 8.35, "standard_deviation": 0.44, "sites": 6}}, {"charge": "0", "sites_by_where_its_carriers_lie": {"on or beside the defect": 6}, "sites_where_it_is_the_lowest_of_the_charges_tried_somewhere_in_the_gap": 6, "sites_by_unpaired_electrons": {"0": 6}, "bonds_of_the_added_S": {"O": {"mean_number": 3.0, "mean_length_angstrom": 1.54}}, "formation_energy_in_r2scan_ev": {"mean": 8.71, "standard_deviation": 0.55, "sites": 6}}, {"charge": "−1", "sites_by_where_its_carriers_lie": {"on or beside the defect": 6}, "sites_where_it_is_the_lowest_of_the_charges_tried_somewhere_in_the_gap": 6, "sites_by_unpaired_electrons": {"1": 6}, "sites_by_element_with_most_spin": {"S": 6}, "spin_on_the_added_S_where_the_state_has_unpaired_electrons": {"mean": 0.61, "standard_deviation": 0.02, "sites": 6}, "bonds_of_the_added_S": {"O": {"mean_number": 2.0, "mean_length_angstrom": 1.54}}, "formation_energy_in_r2scan_ev": {"mean": 11.9, "standard_deviation": 0.61, "sites": 6}}], "film": {"cells": 6, "atoms_in_a_cell": {"Hf": 18, "O": 72, "Si": 18}, "atoms_of_all_its_cells_by_number_of_bonds_in_r2scan": {"Hf": {"5": 20, "6": 59, "7": 25, "8": 4}, "O": {"2": 219, "3": 196, "4": 17}, "Si": {"4": 107, "5": 1}}, "density_in_r2scan_rvv10_g_per_cm3": 5.42, "static_dielectric_constant_in_r2scan": 9.19, "electronic_dielectric_constant_in_r2scan": 3.09, "gap_in_hse06_ev": 5.94, "gap_in_r2scan_ev": 4.77, "cells_found_to_trap_one_hole_stably_with_nothing_added_in_hse06": "6 of 6", "level_of_that_hole_above_valence_edge_in_hse06_ev": {"mean": 0.82, "standard_deviation": 0.19, "sites": 6}, "cells_found_to_trap_one_electron_stably_with_nothing_added_in_hse06": "6 of 6", "level_of_that_electron_above_valence_edge_in_hse06_ev": {"mean": 5.36, "standard_deviation": 0.13, "sites": 6}}, "run_times": ["a batch of r²SCAN relaxations in our DFT code, 162 runs (108 atoms): 13 to 869 s each on 16 vCPUs (AMD EPYC, Intel Xeon).", "a batch of HSE06 relaxations in our DFT code, 40 runs (108 atoms): 52 to 748 s each on 16 vCPUs (AMD EPYC).", "a batch of HSE06 single points in our DFT code, 6 runs (108 atoms): 57 to 270 s each on 16 vCPUs (AMD EPYC)."]}